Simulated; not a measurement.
{"formula": "RbNd2CuS4", "space_group": "Cmcm", "property": "large polarons", "method": {"name": "r²SCAN, by Fröhlich's model and Feynman's solution of it, from the band masses, the Born charges and the vibrations at Γ", "program": "our DFT code", "known_error": "In our tests on six simple semiconductors and halides, the electrons' coupling lay within 20% of the value that follows from measurements in five (listed by Devreese, arXiv:cond-mat/0004497) and was half of it in CuCl (whose measured phonon we took from memory), and holes, edges of d or f bands and compounds of Pb, Bi or Po weren't tested; none of those tests used our PAW files with 4f in the core."}, "notes": ["With 4f held in the core, the band edges are those of the other electrons, and the real crystal may have a 4f level between them.", "Masses are in electron masses, at the polar phonons' energy from each band edge, and α is the Fröhlich coupling. The model leaves out short-range forces, which can trap a carrier whatever its α.", "Here k is in the reciprocal vectors of the cell that is given.", "The remaining notes are on the crystal's structure and ground state.", "Nd is calculated as trivalent, with its 4f electrons held in the core, so their moment and levels are left out. Its PAW file is pslibrary's, regenerated with an added f projector that was set by agreement with VASP.", "r²SCAN puts Cu's and Ag's filled d levels too high, so such a compound's gap is typically 0.6 to 1.1 eV too narrow, and can close."], "caution": "Some of these results are doubtful; see the notes after them.", "structure": {"cell": {"a": 4.088, "b": 14.112, "c": 14.05}, "sites": [["Rb", "4c", 0, 0.1054, 0.25], ["Nd", "8f", 0, 0.3653, 0.0612], ["Cu", "4c", 0, 0.8347, 0.25], ["S", "4a", 0, 0, 0], ["S", "4c", 0, 0.4234, 0.25], ["S", "8f", 0, 0.2606, 0.6135]], "relaxed_in": "r²SCAN", "starting_structure": "a measured one from the Crystallography Open Database"}, "values": {"electron_frohlich_coupling": 1.79, "electron_polaron_binding_meV": 58, "electron_polaron_mass_m_e": 0.94, "hole_frohlich_coupling": 2.3, "hole_polaron_binding_meV": 76, "hole_polaron_mass_m_e": 1.9, "mean_longitudinal_polar_phonon_meV": 32}, "ground_state": {"method": "r²SCAN", "program": "our DFT code", "energy_above_hull_meV_per_atom": 0, "magnetic_order_without_4f_moments": "none"}, "notes_on_the_results": {"notes": ["ε∞ is 5.89 and ε₀ is 14.1, and 1/ε∞ − 1/ε₀, as a mean over directions, is 0.0991. The longitudinal polar modes that screen most lie between 23 and 39 meV.", "Electrons, at the zone-boundary point k = (0, 1, 0): the conductivity mass is 0.63, and α uses ⟨√m⟩² = 0.74. Summed over the polar modes, α is 1.79, and with a mean phonon of 32 meV the length √(ħ/2mω) is 12.8 Å. The polaron is bound by 58.1 meV, and its mass is 0.94. With the band's anisotropy, the coupling adds to the polaron's mass, to first order, as α = 2.15 would in a round band. By direction and band, the masses run from about 0.32 to 2.0 or more, so one mass stands for them only roughly.", "Holes, at Γ: the conductivity mass is 1.1, and α uses ⟨√m⟩² = 1.2. Summed over the polar modes, α is 2.30, and with a mean phonon of 32 meV the length √(ħ/2mω) is 9.9 Å. The polaron is bound by 75.5 meV, and its mass is 1.9. With the band's anisotropy, the coupling adds to the polaron's mass, to first order, as α = 2.94 would in a round band. By direction and band, the masses run from about 0.37 to 3.3 or more, so one mass stands for them only roughly. Another valley at a point near k = (0, 1, 0.46), 0.07 eV further from the gap, is left out.", "Each band within 0.12 eV of an edge is calculated out to 0.4 Å⁻¹ from it, and interpolated smoothly between the calculated directions. The conductivity mass is from the carriers' mean squared speed in those bands, by Boltzmann's weights. Their kT is set to two fifths of the phonons' energy, so that a parabolic band's current would be carried at that energy.", "For the coupling and the range of masses, a band is taken as a parabola in each direction, which understates α and the polaron's mass where it flattens further out. Where it doesn't reach the phonons' energy, the parabola is fitted where it comes nearest to that, and is rough. In the coupling, a split-off band counts by its Boltzmann factor at 300 K, or is left out if it's over 0.04 eV away and flat in some direction. A polaron's mass is the conductivity mass times the factor that Feynman's whole solution gives for the ellipsoid that best fits its band.", "With so narrow a calculated gap, ε∞ and a light band's mass can be far off, and the polarons' values with them."]}, "run_times": {"this_property": ["Our DFT code, r²SCAN DFPT Γ-point phonons, permittivity and Born charges with their ground state (16 atoms, 80 k-points, 320-point k-mesh for the field's response in a reduced basis): 20 min on 16 vCPUs (Intel Xeon).", "Our DFT code, r²SCAN single point with band energies, 2 runs (16 atoms, 24 k-points, bands at 56 k-points): 15 s each on 16 vCPUs (Intel Xeon).", "Our DFT code, r²SCAN single point with band energies, 3 runs (16 atoms, 24 k-points): from 9 s (bands at 5 k-points) to 19 s (bands at 9 k-points) on 4 vCPUs, summing to 46 s.", "Our DFT code, r²SCAN single point with band energies (16 atoms, 24 k-points, bands at 169 k-points): 18 s on 16 vCPUs (Intel Xeon).", "Together these used 5.5 vCPU-hours."]}}